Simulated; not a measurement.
{"title": "Surface group's replacement, on hydroxylated monoclinic ZrO₂(-111), with 4.5 bridging OH per nm²: CF₃COOH replaces a surface OH with O₂CCF₃, releasing H₂O", "sort": "surface group's replacement", "process": "Steps of this sort occur in a surface's treatment before or during atomic layer deposition. These molecules and this surface are one of many combinations that were calculated for comparison, and need not be a working process.", "equation": "OH* + CF₃COOH → O₂CCF₃* + H₂O", "notation": "A star marks what is bound to the surface.", "surface": "hydroxylated monoclinic ZrO₂(-111), with 4.5 bridging OH per nm²", "molecules": ["CF₃COOH, trifluoroacetic acid", "H₂O, water"], "series": [{"series": "on several surfaces: CF₃COOH replaces a surface OH with O₂CCF₃, releasing H₂O", "what_changes": "the surface", "here": "hydroxylated monoclinic ZrO₂(-111), with 4.5 bridging OH per nm²"}, {"series": "on hydroxylated monoclinic ZrO₂(-111), with 4.5 bridging OH per nm²: HY replaces a surface OH with Y, releasing H₂O", "what_changes": "the molecule HY", "here": "CF₃COOH"}], "method": {"slab": "The slab was cut from the bulk crystal, with 3 trilayers, of which the lowest is held. Water was split on it, at places that were sought with the learned potential PET-MAD and ranked in r²SCAN+rVV10. Its back has the same ending, which is held too. The cell has r²SCAN+rVV10's own lattice constants. Every OH bridges two Zr, whereas half of those on the like face of HfO₂ are terminal, so the two differ in their sites as well as their cation. For this record DFT relaxed all but the 45 held atoms of the slab's 126 (Zr₃₆H₁₂O₇₈), in a periodic cell of 11.97 by 12.18 Å at 114° (1.33 nm²) that is 30 Å high.", "dft": "Plane-wave PAW DFT in our DFT code, with a cutoff of 570 eV (around which the plane waves fade out), the Γ point alone, Gaussian smearing of 0.01 eV and a dipole correction. Each gas is one molecule in a box, at the same cutoff. Structures were converged on r²SCAN+rVV10's own forces, to 0.03 eV/Å unless a doubt says otherwise, by our optimiser, in which a learned potential only chooses the next point. Each energy is then a single point with a search for lower electronic states, magnetic ones included. The values in HSE06-D3(BJ), rev-vdW-DF2, RPBE and ωB97M-V are such single points on r²SCAN+rVV10's structures, and not those methods' own minima or saddles. RPBE has no dispersion term, so can put a state that dispersion binds, as it does a large adsorbed molecule, far too high. The values on a finer k-mesh are single points on the same structures. VASP 6.6.1 repeated r²SCAN+rVV10's single points, with its own PAW datasets and a cutoff of 600 eV.", "search": "Paths were searched with the potential PET-MAD (PET-MAD-S 1.6, learned from r²SCAN without spin), with D3(BJ) added. From 8 choices of reacting atoms it relaxed 224 poses with the bonds half made, tried to climb from 33 of them to saddles, and drove the bonds from 20 other starts, and found 24 paths, repeats included. The choices were of these sorts: in place of an OH bonded to two Zr, with the molecule's hydrogen going straight to the OH; in place of an OH bonded to two Zr, with the acid's other oxygen binding. A second learned potential made 187 further searches for saddles and relaxed 200 poses of the adsorbed gas. The path that is given began as the second potential's proposal. 4 of the lowest paths were then tried in DFT. The record gives one that runs downhill from the gas if there is one, and otherwise the lowest, preferring those without side reactions. Each saddle has a negative curvature in DFT, and was followed down on both sides. A lower path, or another reaction altogether, may exist. Any barrier between the gas and the path's start wasn't searched for in DFT.", "zero_point_terms": "They are harmonic, from the vibrations of 12 atoms at and around the reacting bonds, with all the others held. Each is for r²SCAN+rVV10's own states, and needn't suit a method whose value is between others.", "warnings": "The optimiser's points go through the program's interface for dynamics, which can warn of a trajectory's energy whenever the search jumps to an unrelated structure. A real change of electronic state at a given structure shows against its single point, and is then listed as a doubt."}, "known_errors": ["This sort of step hasn't been checked against measurements. Where 17 of our saddles' energies from the gas were set against experiments, mostly for small molecules on silicon and metals, r²SCAN+rVV10 was off by 0.38 eV on average (70% of their mean size), and too low in 16. On the same structures the error was 0.30 eV (55%) in rev-vdW-DF2, 0.28 eV (51%) in RPBE.", "In 97 random steps of this kind, searched with one potential, a second search with twice the tries found a path more than 0.1 eV lower, or one with no barrier, in 16, where barriers averaged 0.9 eV. Three slower ones hadn't ended, and neither search can find a mechanism that wasn't among its routes.", "On our structures, mostly of non-metals, VASP's single points repeated 133 of r²SCAN+rVV10's barriers to 0.008 eV on average (1% of their mean size), and 159 reaction energies to 0.012 eV (1%). A finer k-mesh moved such values by under 0.01 eV on average (under 1%), and by 0.17 eV at most.", "Energies are electronic ones, extrapolated to no smearing, with no zero-point, thermal or entropy terms and no spin–orbit coupling. They hold for this slab and coverage, and the slab's size wasn't varied for this case."], "doubts": ["Some of these results are doubtful; see the notes after them."], "reacting_bonds": {"site_and_mechanism": "in place of an OH bonded to two Zr, with the molecule's hydrogen going straight to the OH", "bonds_to_form": ["H134–O118", "Zr98–O127"], "bonds_to_break": ["O127–H134"], "bonds_free_to_break_or_stay": ["Zr98–O118", "Zr105–O118"]}, "outcome": "One saddle was found on the path. The path's largest rise is from the path's end to the products apart.", "values": [{"quantity": "barrier, for a later part of the step"}, {"quantity": "saddle's energy from the gas, for a later part of the step"}, {"quantity": "reverse barrier, for a part of the step"}, {"quantity": "largest rise"}, {"quantity": "adsorption energy", "definition": "The energy of the adsorbed complex less that of the reactants apart. It's negative where the gas binds. The value includes a change of the surface's own, in which Zr105–O118 parted. Only places near the reacting sites were searched.", "eV": {"r²SCAN+rVV10": -1.32, "HSE06-D3(BJ)": -1.29, "rev-vdW-DF2": -1.12, "RPBE": -0.38, "ωB97M-V": -1.23, "r²SCAN+rVV10 on a finer k-mesh": -1.31, "r²SCAN+rVV10 in VASP": -1.33}, "agreement": "The slab's 4 methods with dispersion agree on the sign, and span 0.20 eV, or 15% of r²SCAN+rVV10's value. RPBE, without dispersion, has the same sign as r²SCAN+rVV10.", "zero_point_term_to_add_eV": {"r²SCAN+rVV10": 0.0}}, {"quantity": "reaction energy"}, {"quantity": "reaction energy to the lowest product found"}, {"quantity": "reaction energy before anything leaves"}, {"quantity": "desorption energy of what leaves"}], "notes": ["In the potential, 16 of the 24 paths that were found reached the product with no saddle.", "No rate is given, since the barrier or the vibrations that were calculated don't support one."], "states": {"about": "All of these are r²SCAN+rVV10's, unless a key names another method. An atom's number is its place in the cell, and a bonded neighbour is any atom within about 1.3 times the sum of the covalent radii, which at a saddle can be a mere contact. Energies count from the surface before the step, with any arriving gas far away. An imaginary wavenumber is from DFT's curvature along a direction that the optimiser's model gave, so its size is a lower limit. Stiff vibrations are the harmonic ones above 1300 cm⁻¹, of the atoms around the reacting bonds alone. A slab's gap and edges are those of the whole thin slab at its k-points, surface states and underside included, so they aren't the material's own. Where a molecule has no bound empty level, its LUMO is a state of its box. The dipole is the whole cell's, and is positive where its positive end is on top.", "in_order": [{"state": "the surface before the step", "is": "a minimum", "lengths_Å": {"Zr98–O118": 2.19, "Zr105–O118": 2.36}, "stiff_vibrations_per_cm": [3778], "bonded_neighbours_Å": {"Zr98": "O109 2.08, O94 2.15, O88 2.16, O118 2.19, O108 2.20, O85 2.21, O76 2.27", "Zr105": "O84 2.07, O85 2.14, O108 2.17, O112 2.18, O115 2.22, O110 2.27, O118 2.36", "O118": "H126 0.96, Zr98 2.19, Zr105 2.36"}, "bader_charges_e": {"Zr98": 2.67, "Zr105": 2.7, "O118": -1.26}, "gap_eV": {"r²SCAN+rVV10": 4.43, "HSE06-D3(BJ)": 5.56}, "band_edges_from_the_vacuum_eV": {"r²SCAN+rVV10": {"highest_filled": -6.52, "lowest_empty": -2.09}, "HSE06-D3(BJ)": {"highest_filled": -7.22, "lowest_empty": -1.67}}, "dipole_e_Å": 0.0}, {"state": "the arriving gas", "is": "a molecule of C₂HO₂F₃", "lengths_Å": {"O127–H134": 0.97}, "stiff_vibrations_per_cm": [1405, 1850, 3725], "bonded_neighbours_Å": {"O127": "H134 0.97, C128 1.34", "H134": "O127 0.97"}, "bader_charges_e": {"O127": -1.14, "H134": 0.61}, "homo_lumo_gap_eV": {"r²SCAN+rVV10": 5.75, "HSE06-D3(BJ)": 7.22}}, {"state": "the adsorbed complex", "is": "a minimum off the path, the lowest that was found with the gas whole, which may lie at another site", "energy_eV": -1.32, "lengths_Å": {"O127–H134": 1.05, "O129–Zr105": 2.31, "H134–O115": 1.46}, "stiff_vibrations_per_cm": [1406, 1506, 1709, 2266, 3832], "bonded_neighbours_Å": {"Zr105": "O84 2.04, O85 2.15, O112 2.16, O108 2.16, O110 2.17, O129 2.31, O115 2.33", "O115": "H121 0.96, Zr92 2.24, Zr105 2.33", "O127": "H134 1.05, C128 1.29", "O129": "C128 1.23, Zr105 2.31", "H134": "O127 1.05"}, "bader_charges_e": {"Zr105": 2.69, "O115": -1.27, "O127": -1.21, "O129": -1.25, "H134": 0.66, "sum over the atoms from the gas": -0.05}, "gap_eV": {"r²SCAN+rVV10": 4.14, "HSE06-D3(BJ)": 5.28}, "dipole_e_Å": -0.27, "other_bonds_since_the_reactants": "Zr105–O129 formed"}, {"state": "the path's start", "is": "a minimum", "energy_eV": -1.77, "lengths_Å": {"H134–O118": 0.98, "Zr98–O127": 3.11, "O127–H134": 1.78, "Zr98–O118": 2.35, "Zr105–O118": 3.35}, "stiff_vibrations_per_cm": [1457, 1572, 1674, 3420, 3790], "bonded_neighbours_Å": {"Zr98": "O109 2.07, O88 2.11, O94 2.16, O108 2.16, O85 2.20, O76 2.21, O118 2.35", "Zr105": "O84 1.98, O108 2.12, O85 2.16, O110 2.18, O112 2.18, O115 2.21", "O118": "H126 0.96, H134 0.98, Zr98 2.35", "O127": "C128 1.25", "H134": "O118 0.98"}, "bader_charges_e": {"Zr98": 2.68, "Zr105": 2.68, "O118": -1.24, "O127": -1.28, "H134": 0.65, "sum over the atoms from the gas": -0.19}, "gap_eV": {"r²SCAN+rVV10": 4.43, "HSE06-D3(BJ)": 5.55}, "dipole_e_Å": -0.31, "other_bonds_since_the_reactants": "Zr102–O129 formed"}, {"state": "the saddle", "is": "a saddle", "energy_eV": -1.73, "lengths_Å": {"H134–O118": 0.97, "Zr98–O127": 2.47, "O127–H134": 2.09, "Zr98–O118": 2.59, "Zr105–O118": 2.84}, "angles_deg": {"O127–H134–O118": 114, "Zr98–O118–H134": 101, "Zr105–O118–H134": 134, "H134–O127–Zr98": 80, "O118–Zr98–O127": 63}, "imaginary_wavenumber_per_cm": 64, "stiff_vibrations_per_cm": [1441, 1625, 1685, 3670, 3754], "bonded_neighbours_Å": {"Zr98": "8 O at 2.08 to 2.59", "Zr105": "O84 1.99, O108 2.11, O85 2.16, O110 2.18, O112 2.20, O115 2.21", "O118": "H126 0.97, H134 0.97, Zr98 2.59", "O127": "C128 1.26, Zr98 2.47", "H134": "O118 0.97"}, "bader_charges_e": {"Zr98": 2.69, "Zr105": 2.68, "O118": -1.23, "O127": -1.28, "H134": 0.63}, "gap_eV": {"r²SCAN+rVV10": 4.44, "HSE06-D3(BJ)": 5.56}, "dipole_e_Å": -0.16, "other_bonds_since_the_reactants": "Zr102–O129 formed"}, {"state": "the path's end", "is": "a minimum", "energy_eV": -1.97, "lengths_Å": {"H134–O118": 0.96, "Zr98–O127": 2.33, "O127–H134": 3.11, "Zr98–O118": 4.08, "Zr105–O118": 2.33}, "stiff_vibrations_per_cm": [1439, 1565, 1676, 3704, 3804], "bonded_neighbours_Å": {"Zr98": "O109 2.09, O88 2.10, O94 2.13, O108 2.15, O76 2.20, O85 2.22, O127 2.33", "Zr105": "O84 2.02, O108 2.11, O110 2.15, O85 2.20, O115 2.22, O112 2.23, O118 2.33", "O118": "H134 0.96, H126 0.97, Zr105 2.33", "O127": "C128 1.26, Zr98 2.33", "H134": "O118 0.96"}, "bader_charges_e": {"Zr98": 2.68, "Zr105": 2.7, "O118": -1.23, "O127": -1.27, "H134": 0.64}, "gap_eV": {"r²SCAN+rVV10": 4.32, "HSE06-D3(BJ)": 5.47}, "dipole_e_Å": -0.1, "other_bonds_since_the_reactants": "Zr102–O129 formed"}, {"state": "the surface after the step", "is": "a minimum", "lengths_Å": {"Zr98–O127": 2.28}, "stiff_vibrations_per_cm": [1452, 1660], "bonded_neighbours_Å": {"Zr98": "O109 2.09, O88 2.10, O94 2.12, O108 2.16, O76 2.22, O85 2.22, O127 2.28", "Zr105": "O84 1.97, O108 2.08, O110 2.17, O112 2.18, O85 2.18, O115 2.20", "O127": "C128 1.26, Zr98 2.28"}, "bader_charges_e": {"Zr98": 2.68, "Zr105": 2.67, "O127": -1.28}, "gap_eV": {"r²SCAN+rVV10": 4.43, "HSE06-D3(BJ)": 5.55}, "band_edges_from_the_vacuum_eV": {"r²SCAN+rVV10": {"highest_filled": -7.05, "lowest_empty": -2.62}, "HSE06-D3(BJ)": {"highest_filled": -7.76, "lowest_empty": -2.21}}, "dipole_e_Å": -0.4, "other_bonds_since_the_reactants": "Zr102–O129 formed"}, {"state": "the leaving gas", "is": "a molecule of H₂O", "lengths_Å": {"H134–O118": 0.96}, "stiff_vibrations_per_cm": [1642, 3811, 3911], "bonded_neighbours_Å": {"O118": "H134 0.96, H126 0.96", "H134": "O118 0.96"}, "bader_charges_e": {"O118": -1.14, "H134": 0.57}, "homo_lumo_gap_eV": {"r²SCAN+rVV10": 7.22, "HSE06-D3(BJ)": 7.97}}]}, "structures": {"about": "Positions in Å of the reacting groups and the atoms that hold them, with the vacuum along +z. The slab is periodic in its plane, so two bonded atoms may be printed a cell apart. The minima and saddles are r²SCAN+rVV10's.", "the path's start": "O76 -4.00 9.40 12.12; O84 0.50 10.31 13.13; O85 -2.35 11.09 13.44; O88 -3.17 7.49 13.72; O94 -4.73 11.31 14.27; Zr98 -3.58 9.48 14.29; Zr102 -1.08 7.04 14.54; Zr105 -0.56 11.00 14.65; O108 -1.54 9.14 14.89; O109 -5.50 8.90 14.81; O110 0.88 12.63 14.85; O112 -1.65 12.84 15.12; O115 1.08 9.99 15.72; O118 -3.35 10.45 16.42; H126 -4.04 11.06 16.70; O127 -3.15 7.91 16.95; C128 -2.02 7.60 17.40; O129 -1.03 7.17 16.79; C130 -1.85 7.84 18.92; F131 -2.72 7.11 19.62; F132 -0.62 7.56 19.36; F133 -2.10 9.14 19.20; H134 -3.34 9.67 17.02", "the saddle": "O76 -4.00 9.39 12.15; O84 0.50 10.32 13.14; O85 -2.36 11.08 13.45; O88 -3.18 7.47 13.72; O94 -4.70 11.28 14.38; Zr98 -3.56 9.44 14.37; Zr102 -1.07 7.02 14.50; Zr105 -0.58 11.00 14.67; O108 -1.47 9.10 14.79; O109 -5.52 8.88 14.77; O110 0.87 12.62 14.85; O112 -1.66 12.87 15.10; O115 1.07 9.99 15.73; O118 -2.80 10.83 16.42; H126 -3.19 11.69 16.62; O127 -3.40 8.26 16.53; C128 -2.42 7.78 17.18; O129 -1.38 7.26 16.77; C130 -2.59 7.91 18.71; F131 -3.67 7.23 19.13; F132 -1.54 7.48 19.40; F133 -2.79 9.22 19.03; H134 -3.04 10.23 17.14", "the path's end": "O76 -3.99 9.40 12.13; O84 0.51 10.28 13.15; O85 -2.38 11.10 13.46; O88 -3.19 7.45 13.71; O94 -4.67 11.24 14.56; Zr98 -3.58 9.42 14.29; Zr102 -1.08 7.02 14.51; Zr105 -0.56 11.01 14.70; O108 -1.51 9.13 14.79; O109 -5.56 8.84 14.64; O110 0.86 12.62 14.83; O112 -1.69 12.88 15.14; O115 1.12 9.95 15.70; O118 -1.06 11.19 16.97; H126 -1.66 11.94 17.03; O127 -3.50 8.64 16.48; C128 -2.60 8.05 17.13; O129 -1.65 7.36 16.74; C130 -2.70 8.24 18.67; F131 -3.96 8.30 19.09; F132 -2.07 7.29 19.35; F133 -2.10 9.43 18.99; H134 -1.31 10.52 17.62"}, "notes_on_the_results": {"doubts": ["The old group bridged, but at the path's end O127 has no bond to Zr105. ", "At the path's start O127–H134 parted already. No saddle was located for that, and one may lie higher.", "Another proposed path, which might be lower, came to nothing in DFT. It reacted in another way first.", "One of the potential's lowest adsorbed complexes reacted as DFT relaxed it, by this step or another, so there may be a way with no barrier, or a deeper well before the saddle.", "The barrier counts from the path's start, in which a bond has already changed, and which lies 0.45 eV below the whole adsorbed gas."]}, "run_times": ["search for the step's paths with the learned potential PET-MAD and D3(BJ) (134 atoms): 3,415 s on 16 vCPUs (AMD EPYC).", "first guesses at the step's saddles with the learned potential PET-MAD and D3(BJ) (134 atoms): 371 s on 16 vCPUs (AMD EPYC).", "searches for saddles and their ends with a learned potential, and not DFT, 3 runs (134 atoms): 43 to 425 s each on one shared H100.", "relaxations with a learned potential, and not DFT, 2 runs (131 to 134 atoms): 35 to 61 s each on one shared H100.", "checks of the proposed structures with the learned potential PET-MAD and D3(BJ), 2 runs (134 atoms): 57 to 327 s each on 8 vCPUs (AMD EPYC).", "r²SCAN+rVV10 relaxation in our DFT code, with the learned potential PET-MAD choosing the steps, 12 runs (126 to 134 atoms): 46 to 495 s each on 16 vCPUs (AMD EPYC, AMD EPYC 9755, Intel Xeon).", "r²SCAN+rVV10 single point in our DFT code, with a search for lower electronic states, 18 runs (126 to 134 atoms): 93 to 1,852 s each on 16 vCPUs (AMD EPYC, AMD EPYC 9755, Intel Xeon).", "r²SCAN+rVV10 relaxation of a molecule in our DFT code, with the learned potential PET-MAD choosing the steps, 2 runs (3 to 8 atoms): 24 to 41 s each on 8 vCPUs (AMD EPYC, AMD EPYC 9755).", "r²SCAN+rVV10 single point of a molecule in our DFT code, with a search for lower electronic states, 4 runs (3 to 8 atoms): 31 to 46 s each on 8 vCPUs (AMD EPYC, AMD EPYC 9755).", "r²SCAN+rVV10 search for saddles and their ends in our DFT code, with the learned potential PET-MAD choosing the steps (134 atoms): 5,721 s on 16 vCPUs (AMD EPYC).", "search for the lowest product with the learned potential PET-MAD and D3(BJ) (134 atoms): 810 s on 16 vCPUs (AMD EPYC).", "rev-vdW-DF2 single point in our DFT code, with a search for lower electronic states, 3 runs (126 to 134 atoms): 55 to 94 s each on 16 vCPUs (AMD EPYC, Intel Xeon).", "RPBE single point in our DFT code, with a search for lower electronic states, 3 runs (126 to 134 atoms): 45 to 158 s each on 16 vCPUs (AMD EPYC, Intel Xeon).", "HSE06-D3(BJ) single point in our DFT code, with a search for lower electronic states, 3 runs (126 to 134 atoms): 482 to 985 s each on 16 vCPUs (AMD EPYC, AMD EPYC 9755, Intel Xeon).", "ωB97M-V single point in our DFT code, with a search for lower electronic states, 3 runs (126 to 134 atoms): 1,786 to 5,070 s each on 16 vCPUs (AMD EPYC, AMD EPYC 9755).", "rev-vdW-DF2 single point of a molecule in our DFT code, with a search for lower electronic states, 2 runs (3 to 8 atoms): 19 s each on 8 vCPUs (AMD EPYC, AMD EPYC 9755).", "RPBE single point of a molecule in our DFT code, with a search for lower electronic states, 2 runs (3 to 8 atoms): 10 to 16 s each on 8 vCPUs (AMD EPYC, AMD EPYC 9755).", "HSE06-D3(BJ) single point of a molecule in our DFT code, with a search for lower electronic states, 2 runs (3 to 8 atoms): 19 to 36 s each on 8 vCPUs (AMD EPYC, AMD EPYC 9755).", "ωB97M-V single point of a molecule in our DFT code, with a search for lower electronic states, 2 runs (3 to 8 atoms): 71 to 100 s each on 8 vCPUs (AMD EPYC, AMD EPYC 9755).", "rev-vdW-DF2 single points on 4 structures in our DFT code, with a search for lower electronic states (134 atoms): 216 s on 16 vCPUs (AMD EPYC).", "RPBE single points on 4 structures in our DFT code, with a search for lower electronic states (134 atoms): 269 s on 16 vCPUs (Intel Xeon).", "HSE06-D3(BJ) single points on 4 structures in our DFT code, with a search for lower electronic states (134 atoms): 3,750 s on 16 vCPUs (AMD EPYC 9755).", "ωB97M-V single points on 4 structures in our DFT code, with a search for lower electronic states (134 atoms): 11,278 s on 16 vCPUs (Intel Xeon).", "r²SCAN+rVV10 single points on 4 structures in our DFT code, with a search for lower electronic states (134 atoms): 1,186 s on 16 vCPUs (AMD EPYC).", "r²SCAN+rVV10 force constants by finite differences in our DFT code, 6 runs (126 to 134 atoms): 556 to 2,949 s each on 16 vCPUs (AMD EPYC, AMD EPYC 9755, Intel Xeon).", "r²SCAN+rVV10 force constants by finite differences in our DFT code, 2 runs (3 to 8 atoms): 96 to 148 s each on 8 vCPUs (AMD EPYC, AMD EPYC 9755)."]}